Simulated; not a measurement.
{"about": "The threshold displacement energy is the least kinetic energy that one atom of a crystal has to be given for a defect to be left behind. It decides which ions and electrons damage the crystal in plasma etching, ion implantation and electron microscopy, and it depends strongly on the direction of the kick.", "case": "W, bonded to 6 Se, in WSe2 (2H structure), kicked in one direction (random direction 5, along [0.69 0.31 −1 −0.51], 31° from pointing at a bonded neighbour)", "series": ["Displacing W, bonded to 6 Se, in WSe2 (2H structure), as the kick's direction (indexed in hexagonal axes) changes", "Displacing an atom A, bonded to 6 X, in crystals AX2 of the 2H structure, with the kick's direction fixed (random direction 5, along [0.69 0.31 −1 −0.51], 31° from pointing at a bonded neighbour), as the crystal changes"], "method": "Born–Oppenheimer molecular dynamics in r²SCAN, in VASP (plane waves to 300 eV, the PAW files W_sv, Se, the Γ point alone, no spin, and Gaussian smearing of 0.1 eV), in a cell of 150 atoms at the lattice constants of r²SCAN+rVV10. One atom of the relaxed crystal is given the kick, and our own velocity Verlet integrator moves the atoms on VASP's forces. Friction on the half of the atoms that lie farthest from the kick stands in for the rest of the crystal. A trajectory ends once every atom is back on a site of its own element, though not necessarily its first one, or once the damage has stopped changing. What is left is then relaxed, and counts as damage if an atom is still out of place and the cell lies over 0.5 eV above the perfect one. The kick is raised in strides of 20%, or more while no atom gets far, and the first stride that leaves damage is halved. Where an atom first went over 1.8 bonds and came back, at under two thirds of the threshold, the kicks 9.5% on either side are tried too. In this direction the damage was watched three times as long as in others, since that of one kick had healed, or seemed to change, after the usual time. This is the bulk crystal, in which the next layer stops an atom that would leave a monolayer.", "limits": "The nuclei are classical and start at rest, with no thermal or zero-point motion, which would blur the threshold. The electrons stay in their lowest state without spin, so excited states and doping play no part. The cell as a whole is neutral, though a vacancy and an interstitial in it can take opposite charges. Damage counts as lasting if it's still there at the end, however small the barrier to its healing, so much of it may not survive at room temperature. A stronger kick doesn't always leave more damage, and a narrow window of damage can be missed between the kicks that were tried, or below them.", "tests_of_the_method": "The cell's size, the friction and the rules for ending a trajectory were tested without DFT, on 180 thresholds in eight classical models of Si, diamond, SiC, GaN, CdTe, quartz and MgO, against longer runs in cells of about 4,000 atoms with no friction, and with the damage relaxed in both. Of the thresholds for any damage, 60% were the same and 86% within 20%, but 8% differed by over a factor of 1.5, and those for a vacancy and an interstitial did about as well. In the same models a search in steps of 9.5% found a lower window of damage in a tenth of the cases, a median 30% lower. The PAW files' errors at short range are from two free atoms' energy in r²SCAN, in VASP at 400 eV, less that with all electrons, in PySCF. Of 24 relaxed vacancy–interstitial pairs that were drawn at random (in Al2O3, AlN, GaAs, Ge, MgO, Si3N4, SiC, SiGe, SiO2), and run for 0.5 ps at about 250 K, 24 lasted. ", "lab_check": "In crystals of this sort these thresholds haven't been checked against measurements. In oxides, the same method's least thresholds for O came out 60% and 72% under two measured ones.", "crystal_in_r²SCAN": {"name": "WSe2 (2H structure)", "axes_in_which_directions_are_indexed_Å": {"a": [3.305, 0.0, 0.0], "b": [-1.653, 2.863, 0.0], "c": [0.0, 0.0, 13.18]}, "volume_per_atom_Å³": 20.78, "masses_Da": {"W": 183.84, "Se": 78.97}, "shortest_distance_between_the_supercell's_images_Å": 15.8, "the_struck_atom's_bonds_Å": {"Se": [2.53, 2.53, 2.53, 2.53, 2.53, 2.53]}, "note": "The cell, and so its axes and volume, are r²SCAN+rVV10's.", "the_struck_atom's_Bader_charge": 1.09, "mean_Bader_charges": {"W": 1.09, "Se": -0.55}}, "direction": {"name": "random direction 5, along [0.69 0.31 −1 −0.51], 31° from pointing at a bonded neighbour", "unit_vector": [0.404, 0.442, -0.801], "atoms_near_its_line": [{"element": "Se", "ahead_Å": 0.24, "aside_Å": 2.52}, {"element": "Se", "ahead_Å": 1.58, "aside_Å": 1.98}, {"element": "Se", "ahead_Å": 2.18, "aside_Å": 1.29}, {"element": "Se", "ahead_Å": 3.51, "aside_Å": 2.24}]}, "threshold_displacement_energy_in_r²SCAN": {"for_any_lasting_damage": {"eV": 31.1, "between_eV": [29.7, 32.6]}, "for_a_vacancy_and_an_interstitial": {"eV": 31.1, "between_eV": [29.7, 32.6]}, "about": "Each is the middle of the two kicks that it lies between. The second needs an empty site: one that is left over when as many sites as possible are each given an atom of their own, within 0.8 of their shortest bond, or 0.65 for an atom of another element that has a nearer site. The second is usually sought up to three times the first, or 153 eV. The first also counts switched bonds and swapped atoms, if they cost over 0.5 eV. Either counts damage among any of the crystal's elements, and not only the struck one."}, "kicks_tried_in_r²SCAN": [{"kick_eV": 6.91, "outcome": "no damage: the crystal healed", "farthest_move_of_the_struck_atom_Å": 0.85, "most_kinetic_energy_of_another_atom_eV": 1.9, "fs": 62, "steps": 14, "drift_in_energy_as_percent_of_the_kick": 0.2}, {"kick_eV": 11.9, "outcome": "no damage: the crystal healed", "farthest_move_of_the_struck_atom_Å": 1.81, "most_kinetic_energy_of_another_atom_eV": 3.6, "fs": 554, "steps": 84, "drift_in_energy_as_percent_of_the_kick": -2.1}, {"kick_eV": 14.3, "outcome": "no damage: the crystal healed", "farthest_move_of_the_struck_atom_Å": 2.04, "most_kinetic_energy_of_another_atom_eV": 4.4, "fs": 442, "steps": 75, "drift_in_energy_as_percent_of_the_kick": -0.9}, {"kick_eV": 17.2, "outcome": "no damage: the crystal healed", "farthest_move_of_the_struck_atom_Å": 2.32, "most_kinetic_energy_of_another_atom_eV": 5.4, "fs": 483, "steps": 91, "drift_in_energy_as_percent_of_the_kick": -1.0}, {"kick_eV": 20.6, "outcome": "no damage: the crystal healed", "farthest_move_of_the_struck_atom_Å": 2.77, "most_kinetic_energy_of_another_atom_eV": 6.6, "fs": 509, "steps": 91, "drift_in_energy_as_percent_of_the_kick": -0.2}, {"kick_eV": 24.8, "outcome": "no damage: the crystal healed", "farthest_move_of_the_struck_atom_Å": 4.03, "most_kinetic_energy_of_another_atom_eV": 8.1, "fs": 791, "steps": 132, "drift_in_energy_as_percent_of_the_kick": -1.0}, {"kick_eV": 29.7, "outcome": "no damage: the crystal healed", "farthest_move_of_the_struck_atom_Å": 4.36, "most_kinetic_energy_of_another_atom_eV": 9.8, "fs": 1754, "steps": 269, "drift_in_energy_as_percent_of_the_kick": -2.2}, {"kick_eV": 32.6, "outcome": "damage (empty sites: 1 W; atoms between sites or sharing one: 1 Se and 1 W)", "farthest_move_of_the_struck_atom_Å": 4.48, "most_kinetic_energy_of_another_atom_eV": 10.7, "stored_energy_eV": 9.16, "fs": 3583, "steps": 524, "drift_in_energy_as_percent_of_the_kick": -3.5}, {"kick_eV": 35.7, "outcome": "damage with no empty site (atoms on another element's site: 1 Se and 1 W)", "farthest_move_of_the_struck_atom_Å": 5.16, "most_kinetic_energy_of_another_atom_eV": 11.7, "stored_energy_eV": 8.99, "fs": 3219, "steps": 483, "drift_in_energy_as_percent_of_the_kick": -3.8}], "course_of_the_weakest_damaging_kick_in_r²SCAN": {"kick_eV": 32.6, "columns": ["fs", "the struck atom's distance from its site, Å", "its kinetic energy, eV", "the cell's potential energy, eV"], "rows": [[8.86, 0.51, 29.24, 3.28], [12.99, 0.73, 25.43, 6.66], [19.88, 1.06, 17.94, 10.89], [27.95, 1.37, 12.39, 9.56], [41.53, 1.82, 9.44, 9.59], [64.56, 2.51, 7.74, 16.61], [93.57, 3.27, 5.77, 21.85], [140.4, 4.2, 1.29, 23.07], [210.12, 4.46, 0.03, 22.27], [315.93, 4.1, 0.18, 21.32], [473.59, 3.48, 0.16, 18.77], [707.71, 3.59, 0.13, 16.75], [1062.92, 2.77, 0.15, 14.82], [1587.92, 3.28, 0.02, 12.22], [2375.42, 3.16, 0.01, 10.96], [3567.92, 3.08, 0.03, 9.95]], "highest_potential_energy": {"eV": 23.8, "as_percent_of_the_kick": 73, "fs": 128.1, "the_struck_atom's_distance_from_its_site_Å": 4.02}, "most_kinetic_energy_of_another_atom": {"element": "Se", "eV": 10.71, "fs": 34.9}, "closest_approaches_Å": {"Se–Se": 2.04, "Se–W": 1.88, "W–W": 2.32}, "error_of_the_PAW_files_for_two_free_atoms_that_close_as_percent_of_the_kick": {"Se–Se": 0.0, "Se–W": -0.1, "W–W": 0.2}}, "what_it_leaves_in_r²SCAN": {"kick_eV": 32.6, "the_struck_atom_ends": "sharing a site of Se with an atom of Se, 3.1 Å from its start", "empty_sites": [{"element": "W", "from_the_struck_atom's_site_Å": 0.0}], "atoms_out_of_place": 2, "those_atoms": [{"atom": "the struck W (number 0)", "moved_Å": 3.12, "nearest_site": "Se", "from_that_site_Å": 1.71, "from_the_nearest_empty_site_or_its_periodic_image_Å": 3.12, "shares_that_site_with_number": 94, "neighbours_Å": [["Se", 2.25], ["Se", 2.39], ["Se", 2.43], ["W", 2.62], ["Se", 2.87], ["W", 3.22], ["Se", 3.36], ["Se", 3.36]]}, {"atom": "another Se (number 94)", "moved_Å": 0.72, "nearest_site": "Se", "from_that_site_Å": 0.72, "from_the_nearest_empty_site_or_its_periodic_image_Å": 2.44, "shares_that_site_with_number": 0, "neighbours_Å": [["W", 2.25], ["W", 2.46], ["Se", 2.87], ["Se", 2.87], ["W", 3.1]]}], "atoms_that_took_a_like_atom's_site": 0, "stored_energy_eV": 9.16, "stored_as_percent_of_the_kick": 28}, "energies_by_method": {"about": "Single points in VASP, without spin, on the r²SCAN structures from the kick of 32.6 eV, each less the perfect cell's energy in the same method. They show how far the methods agree on the energies behind the threshold, and aren't thresholds themselves.", "potential_energy_of_its_highest_frame": {"r²SCAN": {"eV": 23.8}, "PBEsol": {"eV": 22.31, "percent_over_r²SCAN": -6.2}, "RPBE": {"eV": 22.91, "percent_over_r²SCAN": -3.7}, "HSE06": {"eV": 24.73, "percent_over_r²SCAN": 3.9}, "with_other_settings": {"r²SCAN on four k-points": {"eV": 23.77, "percent_over_r²SCAN": -0.1}}, "the_methods_agree_on_its_sign": true}, "energy_stored_in_the_relaxed_damage": {"r²SCAN": {"eV": 9.16}, "PBEsol": {"eV": 8.8, "percent_over_r²SCAN": -3.9}, "RPBE": {"eV": 8.98, "percent_over_r²SCAN": -1.9}, "HSE06": {"eV": 9.78, "percent_over_r²SCAN": 6.8}, "with_other_settings": {"r²SCAN on four k-points": {"eV": 9.2, "percent_over_r²SCAN": 0.4}}, "the_methods_agree_on_its_sign": true}, "spin": "In r²SCAN, a start from parallel moments on the atoms around the damage finds no lower state with spin."}, "projectiles_from_r²SCAN's_threshold_for_any_damage": {"about": "The least energy with which each could hand a free atom of this element 31.1 eV, in one head-on collision. These aren't a real ion's thresholds: it loses energy on its way in and pushes on several atoms at once, but in a compound can hand on more by way of another element's atom.", "ions_eV": {"H": 1430.0, "He": 373.0, "B": 148.0, "F": 91.6, "Ar": 53.0, "As": 37.8, "Xe": 32.0}, "electron_keV": 1200.0}, "doubts": ["Some of these results are doubtful; see the notes after them."], "structures": {"about": "Lengths are in Å, positions are Cartesian, and atoms are counted from 0.", "primitive_cell": {"symbols": ["W", "W", "Se", "Se", "Se", "Se"], "cell": [[3.3054, 0.0, 0.0], [-1.6527, 2.8625, 0.0], [0.0, 0.0, 13.1797]], "positions": [[0.0, 1.9084, 3.2949], [1.6527, 0.9542, 9.8848], [0.0, 1.9084, 8.2177], [1.6527, 0.9542, 4.962], [1.6527, 0.9542, 1.6278], [0.0, 1.9084, 11.5519]]}, "struck_atom_of_the_primitive_cell": 0, "supercell_in_primitive_vectors": [[3, 2, -1], [2, 3, 1], [5, 0, 0]], "struck_atom_of_the_supercell": {"number": 0, "starts_at": [0.0, 1.909, 3.295]}, "supercell_after_the_kick_of_32.6_eV": {"symbols": ["W", "W", "Se", "Se", "Se", "Se", "W", "W", "Se", "Se", "Se", "Se", "W", "W", "Se", "Se", "Se", "Se", "W", "W", "Se", "Se", "Se", "Se", "W", "W", "Se", "Se", "Se", "Se", "W", "W", "Se", "Se", "Se", "Se", "W", "W", "Se", "Se", "Se", "Se", "W", "W", "Se", "Se", "Se", "Se", "W", "W", "Se", "Se", "Se", "Se", "W", "W", "Se", "Se", "Se", "Se", "W", "W", "Se", "Se", "Se", "Se", "W", "W", "Se", "Se", "Se", "Se", "W", "W", "Se", "Se", "Se", "Se", "W", "W", "Se", "Se", "Se", "Se", "W", "W", "Se", "Se", "Se", "Se", "W", "W", "Se", "Se", "Se", "Se", "W", "W", "Se", "Se", "Se", "Se", "W", "W", "Se", "Se", "Se", "Se", "W", "W", "Se", "Se", "Se", "Se", "W", "W", "Se", "Se", "Se", "Se", "W", "W", "Se", "Se", "Se", "Se", "W", "W", "Se", "Se", "Se", "Se", "W", "W", "Se", "Se", "Se", "Se", "W", "W", "Se", "Se", "Se", "Se", "W", "W", "Se", "Se", "Se", "Se"], "cell": [[6.6108, 5.7251, -13.1797], [1.6527, 8.5876, 13.1797], [16.5269, 0.0, 0.0]], "positions": [[1.52, 3.35, 0.98], [1.65, 0.95, 9.87], [-0.01, 1.9, 8.21], [1.61, 1.11, 4.65], [1.87, 0.98, 1.33], [0.01, 1.91, 11.54], [3.46, 1.94, 3.13], [4.96, 0.95, 9.88], [3.31, 1.91, 8.21], [4.94, 0.99, 4.93], [5.11, 0.94, 1.55], [3.3, 1.91, 11.54], [1.68, 4.72, 3.22], [3.31, 3.81, 9.87], [1.65, 4.76, 8.2], [3.33, 3.82, 4.85], [3.82, 3.82, 1.4], [1.66, 4.77, 11.54], [6.64, 1.92, 3.31], [8.27, 0.95, 9.91], [6.62, 1.9, 8.23], [8.24, 0.96, 5.0], [8.29, 0.97, 1.65], [6.6, 1.91, 11.55], [5.04, 4.86, 3.3], [6.61, 3.81, 9.89], [4.96, 4.76, 8.21], [6.62, 3.85, 4.99], [6.74, 3.86, 1.67], [4.95, 4.77, 11.54], [3.31, 7.65, 3.27], [4.96, 6.67, 9.87], [3.31, 7.63, 8.21], [4.95, 6.74, 4.97], [5.01, 6.77, 1.63], [3.31, 7.61, 11.54], [9.88, 1.93, 3.35], [11.57, 0.94, 9.95], [9.94, 1.89, 8.26], [11.51, 0.95, 5.0], [11.5, 0.96, 1.66], [9.9, 1.91, 11.59], [8.28, 4.83, 3.37], [9.92, 3.81, 9.91], [8.28, 4.76, 8.23], [9.89, 3.84, 5.04], [9.89, 3.86, 1.69], [8.26, 4.77, 11.56], [6.62, 7.71, 3.33], [8.27, 6.67, 9.88], [6.62, 7.62, 8.21], [8.26, 6.76, 5.01], [8.28, 6.73, 1.68], [6.62, 7.63, 11.54], [4.93, 10.51, 3.31], [6.63, 9.53, 9.87], [4.97, 10.5, 8.22], [6.61, 9.62, 4.98], [6.62, 9.61, 1.65], [4.98, 10.47, 11.53], [13.11, 1.95, 3.33], [14.87, 0.96, 9.89], [13.2, 1.89, 8.25], [14.81, 1.01, 4.89], [14.71, 0.9, 1.61], [13.24, 1.91, 11.58], [11.51, 4.82, 3.37], [13.22, 3.81, 9.9], [11.57, 4.76, 8.24], [13.17, 3.83, 5.0], [13.03, 3.85, 1.65], [11.57, 4.77, 11.57], [9.91, 7.71, 3.34], [11.57, 6.67, 9.89], [9.93, 7.62, 8.22], [11.56, 6.75, 5.01], [11.53, 6.73, 1.68], [9.92, 7.64, 11.55], [8.25, 10.59, 3.31], [9.92, 9.54, 9.87], [8.27, 10.5, 8.2], [9.9, 9.64, 4.98], [9.89, 9.6, 1.65], [8.28, 10.5, 11.53], [6.48, 13.42, 3.31], [8.27, 12.4, 9.87], [6.6, 13.36, 8.22], [8.28, 12.56, 4.92], [8.23, 12.53, 1.67], [6.64, 13.36, 11.54], [14.73, 4.83, 3.3], [16.53, 3.81, 9.88], [14.87, 4.76, 8.22], [16.55, 3.8, 4.78], [15.88, 3.51, 1.57], [14.88, 4.77, 11.55], [13.21, 7.67, 3.32], [14.88, 6.67, 9.88], [13.22, 7.62, 8.22], [14.87, 6.7, 4.98], [14.82, 6.71, 1.62], [13.23, 7.63, 11.55], [11.56, 10.54, 3.29], [13.22, 9.54, 9.88], [11.58, 10.49, 8.21], [13.21, 9.59, 4.97], [13.21, 9.56, 1.63], [11.57, 10.5, 11.54], [9.98, 13.46, 3.25], [11.57, 12.4, 9.87], [9.92, 13.36, 8.2], [11.56, 12.47, 4.93], [11.6, 12.43, 1.6], [9.92, 13.36, 11.54], [16.51, 7.61, 3.27], [18.18, 6.67, 9.87], [16.52, 7.63, 8.21], [18.18, 6.68, 4.93], [18.18, 6.66, 1.6], [16.53, 7.62, 11.55], [14.86, 10.51, 3.29], [16.52, 9.53, 9.89], [14.88, 10.49, 8.22], [16.51, 9.52, 4.94], [16.51, 9.54, 1.63], [14.87, 10.49, 11.55], [13.23, 13.4, 3.27], [14.87, 12.4, 9.89], [13.23, 13.36, 8.21], [14.85, 12.42, 4.96], [14.89, 12.41, 1.63], [13.21, 13.36, 11.54], [18.16, 10.5, 3.3], [19.84, 9.53, 9.88], [18.18, 10.49, 8.23], [19.8, 9.54, 4.96], [19.82, 9.56, 1.63], [18.18, 10.46, 11.55], [16.52, 13.37, 3.31], [18.17, 12.38, 9.92], [16.53, 13.35, 8.24], [18.14, 12.39, 4.98], [18.15, 12.42, 1.64], [16.51, 13.35, 11.56], [19.78, 13.36, 3.32], [21.5, 12.39, 9.91], [19.83, 13.35, 8.28], [21.43, 12.4, 4.99], [21.42, 12.4, 1.64], [19.83, 13.28, 11.63]]}}, "notes_on_the_results": {"doubts": ["At 32.6 eV the total energy drifted by -1.1 eV, or 4% of the kick."]}, "run_times": ["r²SCAN+rVV10 relaxation of the crystal's own cell in VASP (6 atoms): 767 s on 16 vCPUs (AMD EPYC).", "r²SCAN relaxation in VASP (150 atoms): 704 s on 32 vCPUs (AMD EPYC).", "a leg of a r²SCAN trajectory in VASP, 15 runs (150 atoms): 1,072 to 7,282 s each on 32 vCPUs (AMD EPYC, Intel Xeon).", "r²SCAN relaxation after a trajectory, in VASP, 2 runs (150 atoms): 265 to 568 s each on 32 vCPUs (AMD EPYC).", "single points in VASP (r²SCAN, PBEsol, RPBE), 3 runs (150 atoms): 147 to 282 s each on 32 vCPUs (AMD EPYC).", "single point in VASP (r²SCAN), 4 runs (150 atoms): 276 to 978 s each on 32 vCPUs (AMD EPYC, Intel Xeon).", "single points in VASP (r²SCAN, HSE06), 3 runs (150 atoms): 1,862 to 3,413 s each on 32 vCPUs (AMD EPYC, Intel Xeon).", "r²SCAN single point in VASP, with Bader's charges by critic2 (150 atoms): 245 s on 32 vCPUs (AMD EPYC)."]}